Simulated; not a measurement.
{"formula": "Ag2BeGeS4", "space_group": "I-4", "property": "Seebeck coefficient against doping and temperature", "of": {"carriers": "holes"}, "method": {"name": "Boltzmann equation at a constant relaxation time, on r²SCAN's bands with spin–orbit coupling", "program": "The DFT code and BoltzTraP2 26.3.1"}, "notes": ["BoltzTraP2 interpolated the bands from 311 k-points that symmetry leaves distinct, and misses further points near the edges by about 1 meV.", "Each mass is that of one parabolic band with as many holes and the same conductivity or Seebeck coefficient.", "The values without an axis are for grains of all orientations side by side.", "While one sign of carrier conducts, the coefficient depends on how the relaxation time changes with energy, and not on its length. The second set of values has scattering in proportion to the density of states, which in doped crystals missed measurements by more, nearly always falling short, and sometimes had the wrong sign.", "Doping only moves the Fermi level in the static crystal's bands, which is crude at 10²¹ per cm³. Phonon drag and polarons are left out, and whether the crystal can be so doped or so heated isn't calculated.", "The remaining notes are on the crystal's structure and ground state.", "r²SCAN puts Cu's and Ag's filled d levels too high, so such a compound's gap is typically 0.6 to 1.1 eV too narrow, and can close."], "caution": "Some of these results are doubtful; see the notes after them.", "values": {"net_doping_per_cm3": [1e+18, 1e+19, 1e+20, 1e+21], "seebeck_coefficient_microvolt_per_K": {"300 K": [721, 523, 329, 152], "600 K": [793, 595, 396, 200], "900 K": [819, 620, 422, 222]}, "seebeck_coefficient_with_scattering_by_density_of_states_microvolt_per_K": {"300 K": [577, 380, 201, 100], "600 K": [740, 542, 348, 180], "900 K": [799, 601, 404, 214]}, "seebeck_coefficient_by_axis_microvolt_per_K": {"a": {"300 K": [733, 535, 339, 156], "600 K": [796, 598, 400, 202], "900 K": [821, 622, 424, 224]}, "c": {"300 K": [686, 489, 300, 139], "600 K": [780, 582, 384, 191], "900 K": [811, 612, 414, 216]}}, "conductivity_over_relaxation_time_1e18_per_ohm_m_s": {"300 K": [0.019, 0.19, 1.9, 17], "600 K": [0.015, 0.15, 1.5, 14], "900 K": [0.012, 0.12, 1.2, 12]}, "conductivity_over_relaxation_time_by_axis_1e18_per_ohm_m_s": {"a": {"300 K": [0.021, 0.21, 2.1, 20], "600 K": [0.017, 0.17, 1.7, 16], "900 K": [0.015, 0.15, 1.4, 14]}, "c": {"300 K": [0.015, 0.15, 1.4, 11], "600 K": [0.0095, 0.094, 0.93, 8.4], "900 K": [0.0075, 0.075, 0.75, 7.0]}}, "fermi_level_below_the_valence_band_top_eV": {"300 K": [-0.13, -0.07, -0.01, 0.06], "600 K": [-0.35, -0.23, -0.11, 0.02], "900 K": [-0.58, -0.4, -0.22, -0.03]}, "conductivity_mass_in_electron_masses": {"300 K": [1.5, 1.5, 1.5, 1.7], "600 K": [1.9, 1.9, 1.9, 2.1], "900 K": [2.3, 2.3, 2.3, 2.4]}, "seebeck_mass_in_electron_masses": {"300 K": [5.8, 5.8, 6.0, 6.2], "600 K": [5.1, 5.1, 5.1, 4.8], "900 K": [4.1, 4.1, 4.1, 3.9]}, "highest_power_factor_over_relaxation_time_1e10_W_per_m_K2_s": {"300 K": 38, "600 K": 54, "900 K": 57}, "doping_at_that_power_factor_per_cm3": {"300 K": 9e+20, "600 K": 1e+21, "900 K": 1e+21}, "seebeck_coefficient_at_that_power_factor_microvolt_per_K": {"300 K": 160, "600 K": 200, "900 K": 222}, "gap_of_these_bands_eV": 1.95}, "structure": {"cell": {"a": 5.67, "c": 9.837}, "sites": [["Ag", "2a", 0, 0, 0], ["Ag", "2c", 0, 0.5, 0.25], ["Be", "2b", 0, 0, 0.5], ["Ge", "2d", 0, 0.5, 0.75], ["S", "8g", 0.194, 0.2426, 0.6193]], "relaxed_in": "r²SCAN", "starting_structure": "a calculated one, made by putting other elements into a structure from the Materials Project or the Crystallography Open Database and relaxing it with the learned potential PET-OMat"}, "ground_state": {"method": "r²SCAN", "program": "dft", "energy_above_hull_meV_per_atom": 0, "magnetic_order": "none"}, "notes_on_the_results": {"notes": ["The bands have a gap of 1.95 eV, against a gap of 1.96 eV without spin–orbit coupling.", "Within 0.3 eV of their top, the valence bands have maxima at Γ (one valley), at a point near k = (0.6, 0.01, 0) (4 valleys, 0.02 eV lower) and at Γ (one valley, 0.29 eV lower). Here k is in the reciprocal axes of the conventional cell. Valleys with a barrier of under 15 meV between them count as one.", "The highest power factor is sought among the dopings of 10¹⁷ to 10²¹ per cm³ that give the coefficient the carriers' own sign, and leave the Fermi level within 0.5 eV of the gap. At 600 and 900 K it is still rising at one of those limits."], "on_the_method": {"known_error": "In our only tests with gaps over 1 eV in r²SCAN, on three oxides and TiCoSb, whose gaps reach 2.2 eV, it fell short of all 14 measured coefficients, typically by a third."}}, "run_times": {"this_property": ["r²SCAN+SOC single point with band energies, 3 runs (8 atoms, 4×4×4 k-mesh): from 10 s (bands at 39 k-points) to 32 s (bands at 196 k-points) on 16 vCPUs (AMD EPYC), summing to 65 s.", "BoltzTraP2, band interpolation and Boltzmann transport (8 atoms, 14 bands, 311 irreducible k-points): 6 s on 4 vCPUs (AMD EPYC).", "BoltzTraP2, band interpolation and search for valleys (8 atoms, 14 bands, 311 irreducible k-points): 3 s on 4 vCPUs (AMD EPYC).", "Together these used 18 vCPU-minutes."]}}